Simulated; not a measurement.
{"formula": "AlAs3O9", "space_group": "Cc", "property": "relaxed structure and formation energy", "method": {"name": "r²SCAN", "program": "dft", "known_error": "On oxides and halides in our tests, it missed measured formation enthalpies by 0.07 eV per atom and volumes by 1% on average. Its competing phases and elements may have used any of our builds. Put on one zero, their energies agreed within 0.13 meV per atom in nine of ten, but about one magnetic run in fifty ended in another state."}, "notes": ["A learned potential took the relaxation's first steps, and DFT finished it. No distortion of lower symmetry was looked for, except any that an order of spins or orbitals brings, so the crystal may be unstable against one.", "The hull is built from a list of measured and predicted phases of these elements, in the same method. Most of those were relaxed by a learned potential and then loosely by DFT, which in a few left the potential's cell as it was.", "A label such as As1 counts that element's sites, in the structure's order.", "The formation energy is relative to fcc Al, black As (not its usual form) and O₂ molecules.", "Our list of phases has no other structure of this formula, so none was compared.", "The gap in r²SCAN is typically 20 to 30% too narrow, by our tests."], "values": {"formation_energy_eV_per_atom": -1.626, "energy_above_hull_meV_per_atom": 29, "cohesive_energy_eV_per_atom": 4.53, "band_gap_eV": 3.68, "gap_is_direct": false, "least_direct_gap_eV": 3.69, "density_g_per_cm3": 3.88, "volume_Å3_per_atom": 13.03, "magnetic_order": "none", "dimensions_of_bonding": 3, "is_polar": true, "nearest_neighbours_Å": {"As–O": 1.63, "Al–O": 1.88}, "neighbours": {"Al": "6 O at 1.88 to 1.92 Å [AlO₆ octahedron, angles 85 to 98°]", "As1, As2 and As3": "4 O at 1.63 to 1.74 Å [AsO₄ tetrahedron, angles 96 to 120°]", "O1, O2, O4, O7, O8 and O9": "1 As at 1.63 to 1.64 Å and 1 Al at 1.88 to 1.92 Å (As–O–Al 130 to 142°)", "O3, O5 and O6": "2 As at 1.73 to 1.74 Å (134 to 143° apart)"}, "lowest_mixture_of_other_formulas": [{"formula": "As2O5", "space_group": "P2_12_12_1", "share_of_atoms": 0.538, "formation_energy_eV_per_atom": -1.209, "structure_is_from": "the Materials Project"}, {"formula": "AlAsO4", "space_group": "P3_121", "share_of_atoms": 0.462, "formation_energy_eV_per_atom": -2.175, "structure_is_from": "the Materials Project"}], "energy_above_that_mixture_meV_per_atom": 29}, "structure": {"cell": {"a": 13.337, "b": 6.591, "c": 9.596, "beta": 126.55}, "sites": [["Al", "4a", 0, 0.233, 0], ["As", "4a", 0.1271, 0.1036, 0.8158], ["As", "4a", 0.2391, 0.468, 0.7317], ["As", "4a", 0.3711, 0.0826, 0.681], ["O", "4a", 0.0114, 0.106, 0.8326], ["O", "4a", 0.1123, 0.038, 0.1647], ["O", "4a", 0.145, 0.3515, 0.7758], ["O", "4a", 0.1455, 0.3772, 0.0721], ["O", "4a", 0.2688, 0.2813, 0.6321], ["O", "4a", 0.2768, 0.077, 0.0062], ["O", "4a", 0.3613, 0.4411, 0.4152], ["O", "4a", 0.4064, 0.0384, 0.3544], ["O", "4a", 0.4823, 0.1678, 0.6705]], "relaxed_in": "r²SCAN", "before_relaxation": {"source": "a calculated one from the Alexandria database", "space_group": "Cc", "cell": {"a": 13.617, "b": 6.683, "c": 9.768, "beta": 126.55}, "sites": [["Al", "4a", 0, 0.2335, 0], ["As", "4a", 0.1272, 0.1038, 0.817], ["As", "4a", 0.2393, 0.4678, 0.7318], ["As", "4a", 0.371, 0.083, 0.68], ["O", "4a", 0.0121, 0.1066, 0.8351], ["O", "4a", 0.1107, 0.0381, 0.1641], ["O", "4a", 0.1451, 0.354, 0.7776], ["O", "4a", 0.1447, 0.376, 0.0727], ["O", "4a", 0.2663, 0.2807, 0.6278], ["O", "4a", 0.2784, 0.0804, 0.0059], ["O", "4a", 0.3624, 0.4407, 0.4145], ["O", "4a", 0.4077, 0.0369, 0.3552], ["O", "4a", 0.4816, 0.1692, 0.6686]]}}, "notes_on_the_results": {"notes": ["Through its 6 O, Al shares corners with 6 As. Through its 4 O, each As shares corners with 2 Al and 2 As (As–O–As 134 to 143°).", "No moments survive from a start with parallel spins.", "The band gap is indirect, from a point near k = (0.28, 0, −0.4) to Γ. At their nearest, the two edges' k-points lie 0.26 Å⁻¹ apart. The least direct gap lies at Γ. Here k is in the reciprocal axes of the conventional cell."]}, "run_times": {"relaxation_and_ground_state": ["The learned potential PET-MAD, first guess at the structure, which DFT may not use (26 atoms): 20 s on 4 vCPUs (AMD EPYC).", "r²SCAN single point, 2 runs (26 atoms): 13 s (36 k-points, spin-polarised) and 15 s (120 k-points) on 16 vCPUs (AMD EPYC).", "r²SCAN relaxation (26 atoms, 36 k-points, 5 steps): 13 s on 16 vCPUs (AMD EPYC).", "r²SCAN single point with band energies, 3 runs (26 atoms, 36 k-points): from 11 s (bands at 15 k-points) to 18 s (bands at 84 k-points) on 16 vCPUs (AMD EPYC), summing to 42 s.", "Together these used 23 vCPU-minutes."]}}